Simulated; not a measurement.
{"material": "amorphous SiO₂/largely crystalline HfO₂ with an oxide layer of 75% Sc and 25% Ti", "family": "dipole layers between amorphous silica and largely crystalline hafnia", "design": {"dopant": "Ti", "codopant": "Sc", "share": 75}, "added_cations_1e14_per_cm2": {"Sc": 5.44, "Ti": 1.81}, "method": "Learned potentials made this structure. NEP89 quenched the two films, and PET-MAD relaxed them, and then, with every mass set to 25 u, melted the middle of the stack at 5000 K, held it at 3200 K for 4.5 ps, cooled it to 1400 K in 9 ps and then to 100 K, and relaxed it. r²SCAN at 500 eV (PAW, Γ point, dipole correction) then relaxed it for up to 12 steps, towards 0.12 eV/Å. Atoms tagged 0 stayed where the potentials put them, and those tagged 2 moved as one body. The undoped stacks' and crystalline oxides' values were calculated beforehand in the DFT code, with the same PAW files. A threshold shift is the vacuum step of a blank, which is the same stack with a layer of HfO₂, less this stack's.", "check_against_measurements": "This method missed its check: for six elements, differences between mean shifts were 0.32 V off, where 0.25 was allowed and predicting no change gives 0.44. That supports a large change's direction, and not its size. The other quantities are unchecked. Measured with Sc alone, in other stacks: −0.05 V for a whole film of its oxide, with fixed charge taken out (Adachi et al., ECS Transactions 11(4), 157, 2007). Measured with Ti alone, in other stacks: about +0.25 V for 1 nm of its oxide (Maeng et al., Applied Physics Letters 96, 082905, 2010).", "limits": "There is no silicon channel, gate metal or fixed charge, and the layer was put at the interface by hand. The potentials have no explicit long-range electrostatics. PET-MAD's energies favour large dipoles more than r²SCAN's do, so it probably exaggerates differences between layers. The slab's free faces can set its gap. The melt's height is fixed by an assumed volume for each oxide, which the added thickness mostly repeats.", "note": "This is one small glass. Its step scatters from glass to glass by 0.6 to 1.2 V, depending on the layer, so only the mean of many is a prediction. A state's shares are as the DFT code divides it among the atoms, and another division would give other shares.", "zero_of_the_shifts": "The blank only adds HfO₂ to HfO₂, which should shift nothing, yet its vacuum step lies 0.26 ± 0.05 V from that of the stack with no layer, for an unknown cause. So the zero of these shifts is unsure by about that much, and those from the blank were mostly more negative than the measured ones. This layer's mean shift is negative from the blank and positive from the stack with no layer, so the calculation doesn't show which way it moves a threshold.", "threshold_shift_of_all_cells_V": {"mean": -0.134, "standard_error": 0.06, "cells": 128, "mean_from_the_stack_with_no_layer": 0.131}, "r2SCAN": {"vacuum_step_hafnia_less_silica_eV": -0.668, "slab_gap_eV": 3.609, "highest_filled_state_shares": {"Si": 0.0, "O": 0.96, "Hf": 0.04, "Sc": 0.0, "Ti": 0.0}, "lowest_empty_state_shares": {"Si": 0.01, "O": 0.21, "Hf": 0.04, "Sc": 0.06, "Ti": 0.68}, "threshold_shift_V": -1.353, "largest_force_left_eV_per_angstrom": 0.111, "dopants": {"Sc": {"effective_coordination_number": 4.73, "oxygen_bond_angstrom": 2.063, "share_of_its_oxygens_on_Si": 0.44, "share_of_its_oxygens_on_Hf": 0.68}, "Ti": {"effective_coordination_number": 4.27, "oxygen_bond_angstrom": 1.853, "share_of_its_oxygens_on_Si": 0.12, "share_of_its_oxygens_on_Hf": 0.62}}, "Si_O_Si_bridges": 41, "oxygens_on_one_Si": 14, "O_O_bonds": 0}, "structure_from_the_learned_potentials": {"cell_angstrom": [10.5, 10.5, 29.0], "elements": "Si O O Si O O Si O O O O O O O O O O O Si Si O Si O O O O Si Si O O Si O O Si Si O Si O Si Si O O O O Si Si O O O O O O O Si Si O O O Si Si Si O O Si O O O Si O O O Si O Hf Hf O Hf O O O Hf O O Hf O O O O O O Hf Hf Hf O O O O Hf O Hf Hf O O Hf Hf O O Hf O Hf Hf O Hf O Hf O Hf O O O O O Hf O O Hf O O O Hf O O O O O O O O O O O Hf O Hf O O O O Sc O Sc O O Sc Sc O O O Ti Sc O O Sc O Ti", "tags": "110110010111001001101111011001000100010100000111100100100011011010001010111222122112212221121211222211121221122221121111221122121121211221221112111111111111111111111", "positions_angstrom": [[4.663, 9.748, 11.519], [3.481, 6.845, 9.813], [6.627, 9.704, 5.547], [10.453, 0.207, 13.533], [7.469, 6.524, 12.44], [6.718, 4.893, 7.741], [4.509, 2.993, 8.454], [5.887, 2.927, 9.303], [7.6, 8.615, 7.839], [1.221, 0.305, 12.576], [5.152, 5.803, 11.464], [4.224, 9.824, 15.139], [5.556, 5.339, 5.404], [1.045, 4.351, 6.064], [4.273, 9.736, 9.946], [8.348, 3.036, 8.404], [1.243, 9.675, 5.678], [7.428, 4.718, 10.379], [1.205, 5.946, 11.327], [0.204, 8.68, 6.454], [5.125, 7.164, 15.072], [6.476, 3.255, 14.438], [3.776, 0.475, 12.083], [0.798, 7.287, 10.433], [4.457, 6.346, 7.523], [9.198, 9.753, 13.1], [3.882, 6.822, 11.38], [7.862, 9.688, 6.624], [9.864, 2.401, 6.367], [1.353, 4.675, 10.375], [4.021, 10.445, 8.564], [7.293, 3.114, 5.956], [2.915, 6.08, 5.43], [0.911, 3.123, 10.06], [3.371, 5.82, 8.586], [4.822, 3.277, 6.874], [7.117, 3.914, 8.984], [9.285, 6.812, 8.704], [1.555, 5.878, 6.32], [6.714, 5.981, 11.126], [3.652, 4.265, 9.004], [3.831, 10.454, 5.443], [1.917, 5.953, 7.901], [3.85, 1.557, 8.653], [6.113, 4.17, 6.402], [2.414, 1.375, 12.105], [6.839, 7.238, 10.041], [0.152, 5.597, 12.503], [6.251, 9.787, 11.777], [1.891, 1.73, 6.296], [5.171, 9.845, 7.582], [1.968, 2.007, 10.654], [8.015, 0.734, 7.112], [0.844, 2.901, 6.801], [0.307, 5.499, 14.172], [9.223, 9.119, 5.946], [2.683, 10.059, 7.728], [0.941, 3.118, 8.414], [10.347, 7.942, 9.32], [8.024, 7.788, 9.108], [2.395, 0.167, 6.241], [2.582, 6.238, 12.126], [10.33, 6.929, 14.748], [8.362, 2.306, 6.933], [0.162, 10.042, 15.058], [4.749, 7.971, 5.524], [0.517, 7.113, 6.063], [4.431, 6.442, 5.909], [9.028, 8.684, 10.141], [0.293, 8.938, 8.061], [10.015, 2.899, 10.839], [5.069, 9.499, 5.983], [7.628, 6.061, 15.972], [6.367, 1.979, 19.459], [8.382, 9.602, 15.208], [3.682, 9.26, 21.777], [4.8, 7.512, 22.066], [6.165, 0.509, 23.538], [2.397, 7.859, 15.819], [3.681, 5.766, 21.777], [4.798, 0.511, 22.063], [9.796, 3.874, 17.224], [7.317, 2.855, 13.117], [7.463, 9.254, 23.166], [3.682, 2.263, 21.775], [2.348, 5.099, 18.844], [8.933, 5.758, 21.778], [6.209, 2.255, 21.58], [8.607, 0.505, 23.588], [7.657, 8.244, 19.296], [5.164, 0.742, 16.132], [2.215, 9.259, 23.17], [7.879, 4.627, 17.355], [3.358, 4.013, 23.59], [0.661, 6.542, 17.44], [4.637, 3.719, 19.781], [8.607, 4.003, 23.587], [4.797, 4.014, 22.063], [8.612, 7.507, 23.594], [7.46, 2.254, 23.164], [3.388, 2.876, 18.26], [7.117, 0.434, 15.643], [1.718, 5.016, 14.85], [2.212, 2.261, 23.165], [0.438, 5.803, 19.318], [0.916, 4.011, 23.539], [8.934, 9.254, 21.777], [9.458, 9.328, 18.907], [3.983, 6.859, 17.525], [10.051, 7.506, 22.069], [10.047, 4.006, 22.064], [0.963, 9.25, 21.586], [7.462, 5.756, 23.166], [9.917, 0.536, 19.875], [5.897, 9.365, 19.325], [3.364, 7.513, 23.596], [9.964, 2.343, 18.927], [5.218, 7.429, 19.966], [4.912, 0.503, 19.979], [5.312, 2.073, 17.803], [6.211, 9.253, 21.582], [6.17, 7.507, 23.54], [0.481, 8.133, 16.248], [1.095, 2.282, 15.547], [6.166, 4.01, 23.538], [2.212, 5.762, 23.169], [5.146, 2.374, 14.832], [0.959, 2.255, 21.582], [10.202, 7.641, 19.923], [9.655, 2.629, 15.658], [6.21, 5.756, 21.581], [0.76, 9.468, 17.823], [0.96, 5.755, 21.584], [10.3, 4.026, 19.99], [7.537, 3.241, 15.762], [3.358, 0.512, 23.588], [8.932, 2.254, 21.774], [5.166, 9.437, 17.46], [0.921, 7.506, 23.545], [0.916, 0.511, 23.539], [8.854, 5.763, 18.76], [7.341, 6.402, 19.854], [7.367, 0.252, 19.066], [10.048, 0.505, 22.064], [4.182, 8.262, 12.013], [1.494, 2.126, 18.491], [6.0, 4.786, 14.204], [8.99, 8.75, 16.893], [9.127, 3.272, 12.544], [9.72, 4.268, 14.312], [2.856, 3.064, 14.996], [7.357, 8.313, 14.187], [7.941, 3.041, 18.865], [4.318, 5.786, 19.119], [1.306, 0.766, 16.922], [9.714, 1.653, 13.739], [2.585, 2.561, 13.145], [3.483, 4.076, 16.732], [6.682, 6.458, 14.528], [7.766, 8.66, 12.196], [6.322, 5.407, 18.52], [3.22, 1.415, 16.658], [2.457, 5.833, 16.726], [9.734, 1.233, 17.16], [4.208, 8.285, 16.122]]}, "structure_after_r2SCAN": {"cell_angstrom": [10.5, 10.5, 29.0], "elements": "Si O O Si O O Si O O O O O O O O O O O Si Si O Si O O O O Si Si O O Si O O Si Si O Si O Si Si O O O O Si Si O O O O O O O Si Si O O O Si Si Si O O Si O O O Si O O O Si O Hf Hf O Hf O O O Hf O O Hf O O O O O O Hf Hf Hf O O O O Hf O Hf Hf O O Hf Hf O O Hf O Hf Hf O Hf O Hf O Hf O O O O O Hf O O Hf O O O Hf O O O O O O O O O O O Hf O Hf O O O O Sc O Sc O O Sc Sc O O O Ti Sc O O Sc O Ti", "tags": "110110010111001001101111011001000100010100000111100100100011011010001010111222122112212221121211222211121221122221121111221122121121211221221112111111111111111111111", "positions_angstrom": [[4.627, 9.811, 11.493], [3.49, 6.858, 9.802], [6.627, 9.704, 5.547], [10.347, 0.532, 13.409], [7.461, 6.69, 12.368], [6.718, 4.893, 7.741], [4.509, 2.993, 8.454], [5.887, 2.936, 9.305], [7.6, 8.615, 7.839], [1.164, 0.531, 12.522], [5.152, 5.824, 11.438], [4.114, 10.253, 14.998], [5.556, 5.339, 5.404], [1.045, 4.351, 6.064], [4.184, 9.716, 9.937], [8.348, 3.036, 8.404], [1.243, 9.675, 5.678], [7.438, 4.747, 10.378], [1.223, 6.039, 11.286], [0.204, 8.68, 6.454], [5.045, 7.598, 14.967], [6.362, 3.651, 14.359], [3.728, 0.536, 12.043], [0.849, 7.381, 10.392], [4.457, 6.346, 7.523], [9.118, 10.072, 12.935], [3.9, 6.864, 11.37], [7.862, 9.688, 6.624], [9.864, 2.401, 6.367], [1.374, 4.768, 10.337], [4.021, 10.445, 8.564], [7.293, 3.114, 5.956], [2.915, 6.08, 5.43], [0.918, 3.211, 10.049], [3.371, 5.82, 8.586], [4.822, 3.277, 6.874], [7.117, 3.914, 8.984], [9.302, 6.805, 8.699], [1.555, 5.878, 6.32], [6.708, 6.036, 11.105], [3.652, 4.265, 9.004], [3.831, 10.454, 5.443], [1.917, 5.953, 7.901], [3.85, 1.557, 8.653], [6.113, 4.17, 6.402], [2.422, 1.515, 12.077], [6.792, 7.212, 9.936], [0.091, 5.759, 12.4], [6.223, 9.922, 11.637], [1.891, 1.73, 6.296], [5.171, 9.845, 7.582], [2.003, 2.13, 10.618], [8.015, 0.734, 7.112], [0.844, 2.901, 6.801], [0.182, 5.794, 14.084], [9.223, 9.119, 5.946], [2.683, 10.059, 7.728], [0.941, 3.118, 8.414], [10.339, 7.961, 9.309], [8.021, 7.761, 9.082], [2.395, 0.167, 6.241], [2.583, 6.311, 12.116], [10.24, 7.265, 14.574], [8.362, 2.306, 6.933], [0.021, 10.396, 14.94], [4.749, 7.971, 5.524], [0.517, 7.113, 6.063], [4.431, 6.442, 5.909], [9.007, 8.684, 10.112], [0.293, 8.938, 8.061], [10.012, 3.03, 10.804], [5.069, 9.499, 5.983], [7.551, 6.462, 15.858], [6.253, 2.451, 19.308], [8.275, 9.975, 15.05], [3.59, 9.752, 21.619], [4.707, 8.004, 21.908], [6.072, 1.001, 23.38], [2.286, 8.25, 15.644], [3.588, 6.258, 21.62], [4.705, 1.003, 21.905], [9.691, 4.239, 17.087], [7.238, 3.291, 13.047], [7.37, 9.746, 23.009], [3.59, 2.755, 21.618], [2.271, 5.521, 18.694], [8.84, 6.25, 21.62], [6.116, 2.747, 21.422], [8.515, 0.997, 23.431], [7.561, 8.717, 19.11], [5.07, 1.144, 16.023], [2.122, 9.751, 23.013], [7.795, 5.038, 17.256], [3.266, 4.505, 23.432], [0.575, 6.933, 17.278], [4.559, 4.182, 19.629], [8.514, 4.495, 23.43], [4.704, 4.506, 21.906], [8.519, 7.999, 23.437], [7.367, 2.746, 23.006], [3.288, 3.326, 18.134], [7.026, 0.814, 15.499], [1.594, 5.331, 14.752], [2.119, 2.753, 23.008], [0.352, 6.269, 19.175], [0.823, 4.503, 23.382], [8.841, 9.746, 21.619], [9.362, 9.802, 18.727], [3.867, 7.3, 17.387], [9.959, 7.998, 21.911], [9.955, 4.498, 21.906], [0.87, 9.742, 21.429], [7.37, 6.248, 23.009], [9.828, 0.981, 19.742], [5.8, 9.84, 19.185], [3.271, 8.005, 23.439], [9.884, 2.793, 18.823], [5.125, 7.911, 19.806], [4.8, 0.98, 19.82], [5.208, 2.538, 17.646], [6.118, 9.745, 21.425], [6.078, 7.999, 23.382], [0.37, 8.504, 16.086], [0.947, 2.632, 15.434], [6.073, 4.502, 23.38], [2.119, 6.254, 23.012], [5.054, 2.739, 14.716], [0.866, 2.747, 21.424], [10.098, 8.114, 19.756], [9.492, 2.937, 15.575], [6.117, 6.248, 21.424], [0.661, 9.844, 17.666], [0.867, 6.247, 21.426], [10.211, 4.505, 19.839], [7.404, 3.628, 15.687], [3.265, 1.004, 23.43], [8.839, 2.746, 21.616], [5.045, 9.87, 17.322], [0.828, 7.998, 23.387], [0.824, 1.003, 23.381], [8.774, 6.21, 18.615], [7.279, 6.889, 19.702], [7.248, 0.73, 18.911], [9.955, 0.997, 21.907], [4.235, 8.3, 12.005], [1.392, 2.57, 18.351], [5.832, 5.168, 14.157], [8.881, 9.141, 16.725], [9.062, 3.6, 12.439], [9.581, 4.585, 14.241], [2.728, 3.4, 14.906], [7.305, 8.618, 14.042], [7.854, 3.482, 18.753], [4.246, 6.248, 18.973], [1.215, 1.168, 16.832], [9.599, 1.968, 13.628], [2.606, 2.717, 13.09], [3.406, 4.488, 16.582], [6.581, 6.817, 14.439], [7.766, 8.849, 12.096], [6.252, 5.863, 18.404], [3.116, 1.836, 16.542], [2.374, 6.231, 16.579], [9.623, 1.587, 17.098], [4.089, 8.717, 15.981]]}, "run_times": ["melt and quench of 2 cells with the learned potential PET-MAD, 64 runs (165 atoms): 2,443 to 5,454 s each on 4 vCPUs (AMD EPYC, Intel Xeon).", "r²SCAN relaxation, 128 runs (165 atoms): 82 to 1,142 s each on 16 vCPUs (AMD EPYC, Intel Xeon).", "HSE06 single point, 4 runs (165 atoms): 401 to 666 s each on 16 vCPUs (AMD EPYC)."]}